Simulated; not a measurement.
{"formula": "La2NSeF", "space_group": "C2/m", "property": "Seebeck coefficient against doping and temperature", "of": {"carriers": "electrons"}, "method": {"name": "Boltzmann equation at a constant relaxation time, on HSE06's bands with spin–orbit coupling, as our own script fitted them to its levels and r²SCAN's", "program": "The DFT code and BoltzTraP2 26.3.1", "known_error": "In our only tests with gaps over 1 eV in r²SCAN, on three oxides and TiCoSb, whose gaps reach 2.2 eV, it fell short of all 14 measured coefficients, typically by a third."}, "notes": ["BoltzTraP2 interpolated the bands from 262 k-points that symmetry leaves distinct, and misses further points near the edges by about 2 meV.", "Each mass is that of one parabolic band with as many electrons and the same conductivity or Seebeck coefficient.", "The values without an axis are for grains of all orientations side by side. In so low a symmetry the axes are the conductivity's principal ones, which are found anew at each doping and temperature.", "While one sign of carrier conducts, the coefficient depends on how the relaxation time changes with energy, and not on its length. The second set of values has scattering in proportion to the density of states, which in doped crystals missed measurements by more, nearly always falling short, and sometimes had the wrong sign.", "The highest power factor is sought among the dopings of 10¹⁷ to 10²¹ per cm³ that give the coefficient the carriers' own sign, and leave the Fermi level within 0.5 eV of the gap.", "Doping only moves the Fermi level in the static crystal's bands, which is crude at 10²¹ per cm³. Phonon drag and polarons are left out, and whether the crystal can be so doped or so heated isn't calculated.", "The remaining notes are on the crystal's structure and ground state.", "The gap in r²SCAN is typically 20 to 30% too narrow, by our tests."], "values": {"net_doping_per_cm3": [1e+18, 1e+19, 1e+20, 1e+21], "seebeck_coefficient_microvolt_per_K": {"300 K": [-520, -326, -159, -61], "600 K": [-645, -448, -259, -110], "900 K": [-711, -513, -318, -143]}, "seebeck_coefficient_with_scattering_by_density_of_states_microvolt_per_K": {"300 K": [-429, -236, -80, 8], "600 K": [-547, -350, -164, -31], "900 K": [-620, -422, -229, -73]}, "seebeck_coefficient_by_axis_microvolt_per_K": {"best conducting": {"300 K": [-518, -324, -153, -47], "600 K": [-643, -446, -255, -92], "900 K": [-699, -501, -305, -123]}, "second": {"300 K": [-528, -334, -166, -51], "600 K": [-632, -435, -245, -93], "900 K": [-693, -495, -300, -122]}, "third": {"300 K": [-488, -295, -144, -155], "600 K": [-711, -515, -339, -203], "900 K": [-801, -603, -408, -221]}}, "conductivity_over_relaxation_time_1e18_per_ohm_m_s": {"300 K": [0.025, 0.25, 2.2, 14], "600 K": [0.018, 0.18, 1.7, 12], "900 K": [0.013, 0.13, 1.3, 10]}, "conductivity_over_relaxation_time_by_axis_1e18_per_ohm_m_s": {"best conducting": {"300 K": [0.035, 0.35, 3.1, 20], "600 K": [0.025, 0.25, 2.3, 16], "900 K": [0.018, 0.18, 1.7, 13]}, "second": {"300 K": [0.034, 0.33, 3.1, 16], "600 K": [0.024, 0.24, 2.2, 14], "900 K": [0.016, 0.16, 1.6, 11]}, "third": {"300 K": [0.0069, 0.066, 0.49, 4.4], "600 K": [0.0052, 0.052, 0.5, 5.9], "900 K": [0.0058, 0.058, 0.58, 6.4]}}, "fermi_level_above_the_conduction_band_bottom_eV": {"300 K": [-0.09, -0.03, 0.05, 0.19], "600 K": [-0.25, -0.13, -0.01, 0.16], "900 K": [-0.45, -0.27, -0.09, 0.13]}, "conductivity_mass_in_electron_masses": {"300 K": [1.1, 1.1, 1.3, 2.1], "600 K": [1.6, 1.6, 1.7, 2.4], "900 K": [2.1, 2.1, 2.2, 2.8]}, "seebeck_mass_in_electron_masses": {"300 K": [1.2, 1.2, 1.4, 2.1], "600 K": [1.6, 1.6, 1.7, 2.0], "900 K": [1.8, 1.8, 1.8, 1.9]}, "highest_power_factor_over_relaxation_time_1e10_W_per_m_K2_s": {"300 K": 5.9, "600 K": 15, "900 K": 22}, "doping_at_that_power_factor_per_cm3": {"300 K": 2e+20, "600 K": 5e+20, "900 K": 7e+20}, "seebeck_coefficient_at_that_power_factor_microvolt_per_K": {"300 K": -118, "600 K": -146, "900 K": -170}, "gap_of_these_bands_eV": 3.01}, "structure": {"cell": {"a": 13.559, "b": 4.073, "c": 9.865, "beta": 125.72}, "sites": [["La", "4i", 0.0628, 0, 0.3286], ["La", "4i", 0.3414, 0, 0.9184], ["N", "4i", 0.4609, 0, 0.8178], ["Se", "4i", 0.3163, 0, 0.3645], ["F", "4i", 0.1541, 0, 0.9294]], "relaxed_in": "r²SCAN", "starting_structure": "a calculated one from the Alexandria database"}, "ground_state": {"method": "r²SCAN", "program": "dft", "energy_above_hull_meV_per_atom": 16, "magnetic_order": "none"}, "notes_on_the_results": {"notes": ["The bands are r²SCAN's, corrected by a fit to HSE06's own levels at 53 k-points. Near the edges the fit misses a point that is left out of it by about 7 meV, on average.", "The bands have a gap of 3.01 eV, against a gap of 2.37 eV in r²SCAN with spin–orbit coupling. HSE06 places f bands only roughly, so these results would be unreliable if the narrow f bands of La lay near a band edge, which this calculation doesn't tell.", "Within 0.3 eV of their bottom, the conduction bands have minima at Γ (one valley) and at a point near k = (0, 0.33, 0) (2 valleys, 0.21 eV higher). Here k is in the reciprocal axes of the conventional cell. Valleys with a barrier of under 15 meV between them count as one."]}, "run_times": {"this_property": ["r²SCAN+SOC single point with band energies, 6 runs (10 atoms, 48 k-points): from 7 s (bands at 5 k-points) to 36 s (bands at 103 k-points) on 16 vCPUs, summing to 2.0 min.", "Gaussian-process model of a hybrid's correction to the bands, 4 runs: 1 to 3 s each on 4 vCPUs (AMD EPYC), summing to 8 s.", "HSE06+SOC single point with band energies, 3 runs (10 atoms, 24 k-points, light settings): from 59 s to 2.1 min (both of those: bands at 12 k-points) on 16 vCPUs (AMD EPYC), summing to 4.2 min.", "BoltzTraP2, band interpolation and Boltzmann transport (10 atoms, 10 bands, 262 irreducible k-points): 6 s on 4 vCPUs (AMD EPYC).", "BoltzTraP2, band interpolation and search for valleys (10 atoms, 10 bands, 262 irreducible k-points): 3 s on 4 vCPUs (AMD EPYC).", "Together these used 1.7 vCPU-hours."]}}